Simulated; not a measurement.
{"formula": "LaCrUO6", "space_group": "P-31c", "property": "magnetic ground state among collinear orders", "method": {"name": "r²SCAN+U (U = 1 eV on Cr and 1 eV on uranium)", "program": "dft", "known_error": "On oxides and halides with a U in our tests, it told rightly whether a magnet has a net moment or is an antiferromagnet in 158 of 184, missed measured ordered moments by 0.3 μB on average, and gave an order to 10 of 11 that really have none."}, "notes": ["The moments are spins alone, and a site's is that within a sphere whose radius is about 0.4 of its atom's shortest bond.", "The values with spin–orbit coupling rest on a further run, with no atom moved and the spins started along c. All the others leave it out.", "In our tests on oxides, the gap in r²SCAN with a U missed measured ones by 0.5 eV on average, and was about as often too wide as too narrow.", "With spin–orbit coupling a gap in r²SCAN+U is usually too narrow, so it needn't be nearer the real one than the gap without."], "caution": "Some of these results are doubtful; see the notes after them.", "structure": {"cell": {"a": 5.368, "c": 10.394}, "sites": [["La", "2b", 0, 0, 0], ["Cr", "2c", "1/3", "2/3", 0.25], ["U", "2d", "2/3", "1/3", 0.25], ["O", "12i", 0.0121, 0.3681, 0.144]], "relaxed_in": "r²SCAN+U (U = 1 eV on Cr and 1 eV on uranium)", "starting_structure": "a calculated one from the Alexandria database"}, "values": {"magnetic_order": "antiferromagnetic", "kind_of_order_is_decided_in_this_method": false, "net_moment_μB_per_formula_unit": 0.0, "site_moments_μB": {"Cr": [2.4, -2.4], "U": [0.07, -0.07]}, "with_spin_orbit": {"sizes_of_spin_moments_μB": {"Cr": 2.4}}, "without_it_on_the_same_k_points": {"sizes_of_spin_moments_μB": {"Cr": 2.4}}, "list_of_orders": [{"order": "the ground state's order (spins opposed in none of the Cr–Cr pairs at 5.37 Å and all at 6.05 Å)", "energy_meV_per_magnetic_atom": -0.3}, {"order": "spins opposed in none of the Cr–Cr pairs at 5.37 Å and half at 6.05 Å", "energy_meV_per_magnetic_atom": -0.1}, {"order": "spins opposed in 2/3 of the Cr–Cr pairs at 5.37 Å and 1/3 at 6.05 Å", "energy_meV_per_magnetic_atom": -0.1}, {"order": "parallel spins", "energy_meV_per_magnetic_atom": 0}]}, "ground_state": {"method": "r²SCAN+U", "program": "dft", "energy_above_hull_meV_per_atom": 29}, "notes_on_the_results": {"notes": ["By their coarse meshes of k-points, the list's energies can be several meV off.", "The lowest orders that were compared lie within 1 meV per magnetic atom of each other, so in this method the crystal would order only below about 10 K, if at all, unless other pairs of spins couple more strongly.", "The magnetic order is undecided, since the lowest states are too close to rank with confidence. One of them has a net moment of 3.0 μB per formula unit, and the values are for another. Spins are parallel out to 5.37 Å, and opposed in all of the Cr–Cr pairs at 6.05 Å and in all at 8.09 Å. The spins form alternating (001) layers, 5.2 Å apart.", "This is the lowest state found from seven collinear starts. The list's distances and energies, per Cr, are from rougher runs with fewer k-points, on the structure relaxed from parallel spins. With the full k-points, and relaxed only where that promised a gain, this state lies 0.3 meV per Cr below parallel spins. Relaxing this order promised next to no gain, so its structure is the one to which the parallel start relaxed. The gap depends on the order: in r²SCAN+U and on the same k-points, another state, with a net moment of 3.0 μB per formula unit, has a gap that is 0.22 eV narrower. The list leaves out further states, from 0.0 up."]}}